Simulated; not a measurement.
{"formula": "Cs4AgAuO", "space_group": "P2_1/m", "property": "electric field gradients and quadrupole couplings", "method": {"name": "r²SCAN", "program": "dft", "known_error": "These runs use's own PAW data, which differ from the ground state's."}, "notes": ["The gradients are for atoms at rest. Vzz is the tensor's principal value of largest size. A coupling is the size of eQVzz/h, for the isotope's tabulated quadrupole moment Q (Stone, IAEA, INDC(NDS)-0833, 2021). A site's number counts its element's sites in the structure's order.", "Spin–orbit coupling is left out, which can move the gradients at and beside Au. In our tests it moved some heavy elements' by next to nothing, and Bi's in Bi₂Se₃ by over half.", "The remaining notes are on the crystal's structure and ground state.", "r²SCAN puts Cu's and Ag's filled d levels too high, so such a compound's gap is typically 0.6 to 1.1 eV too narrow, and can close."], "caution": "The crystal's structure or ground state is in some doubt; see the notes after the results.", "values": {"sites": {"Cs1": {"Vzz_1e21_V_per_m2": -15.2, "asymmetry": 0.34, "isotope": "133Cs", "quadrupole_coupling_size_MHz": 1.26, "highest_NQR_line_MHz": 0.267}, "Cs2": {"Vzz_1e21_V_per_m2": -15.0, "asymmetry": 0.16, "isotope": "133Cs", "quadrupole_coupling_size_MHz": 1.25, "highest_NQR_line_MHz": 0.267}, "Cs3": {"Vzz_1e21_V_per_m2": -8.75, "asymmetry": 0.57, "isotope": "133Cs", "quadrupole_coupling_size_MHz": 0.726, "highest_NQR_line_MHz": 0.15}, "Ag": {"Vzz_1e21_V_per_m2": -0.5, "asymmetry": 0.69}, "Au": {"Vzz_1e21_V_per_m2": 2.57, "asymmetry": 0.68, "Vzz_axis": "at 20° to its shortest bond (to Cs)", "isotope": "197Au", "quadrupole_coupling_size_MHz": 34.0, "highest_NQR_line_MHz": 18.3}, "O": {"Vzz_1e21_V_per_m2": -0.49, "asymmetry": 0.25, "isotope": "17O", "quadrupole_coupling_size_MHz": 0.302, "highest_NQR_line_MHz": 0.089}}}, "structure": {"cell": {"a": 7.506, "b": 8.063, "c": 11.328, "beta": 112.38}, "sites": [["Cs", "2e", 0.1323, 0.25, 0.4578], ["Cs", "2e", 0.0861, 0.25, 0.8397], ["Cs", "4f", 0.5398, -0.0008, 0.7679], ["Ag", "2e", 0.8173, 0.25, 0.0888], ["Au", "2e", 0.6796, 0.25, 0.5302], ["O", "2e", 0.3064, 0.25, 0.7103]], "relaxed_in": "r²SCAN", "starting_structure": "a calculated one from the Alexandria database"}, "ground_state": {"method": "r²SCAN", "program": "dft", "energy_above_hull_meV_per_atom": 93, "magnetic_order": "none"}, "notes_on_the_results": {"notes": ["By Löwdin's projections in the DFT code, Au's d orbitals hold 9.84 electrons, and dxy + dx²−y² − (dxz + dyz)/2 − dz² is +0.01, with z along the axis of Vzz. These counts move charge from anions to cations, so they compare only between sites with like neighbours, and to about 0.03 electron. A positive imbalance makes Vzz more positive, but uneven p orbitals, which aren't counted, often outweigh it.", "The gradient at Au is less sure than the known error says. Those of linear gold(I) were 11 to 38% too small, and those of square-planar gold(III) up to 1.9 mm/s off, most of all where the measured one is near zero.", "The remaining notes are on the crystal's structure and ground state.", "The crystal's relaxation moved far from the starting structure."]}, "run_times": {"this_property": ["r²SCAN single point with electric field gradients (14 atoms, 72 k-points): 1.8 min on 4 vCPUs (Intel Xeon).", "r²SCAN single point (14 atoms, 72 k-points): 9 s on 16 vCPUs (AMD EPYC).", "Together these used 9.7 vCPU-minutes."]}}